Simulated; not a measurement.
{"material": "Al₀.₀₆₂₅Ga₀.₉₃₇₅N/AlN on Al₀.₆₂₅Ga₀.₃₇₅N(0001)", "family": "junctions of wurtzite nitrides and oxides", "design": {"substrate": "Al0.625Ga0.375N", "face": "0001", "first": "Al0.0625Ga0.9375N", "second": "AlN"}, "junction": "Al₀.₀₆₂₅Ga₀.₉₃₇₅N/AlN on Al₀.₆₂₅Ga₀.₃₇₅N(0001)", "substrate": "Al0.625Ga0.375N", "face": "0001", "method": "VASP. Each layer is strained to the substrate's lattice and relaxed in r²SCAN+rVV10. Its band edges are HSE06's, plus the shift that spin–orbit coupling gives the valence edge in r²SCAN. A superlattice of the two, relaxed in r²SCAN, lines them up. An alloy's conduction edge is the centre of its lowest unfolded valley.", "check_against_measurements": {"summary": "Against ten measured wurtzite junctions, all with GaN or ZnO as one side, changes in the barrier for holes were worse than predicting none. That comes from ScAlN on GaN, which missed a second-hand value (Jin et al., 2020, as quoted by Lonergan et al., 2026) by 0.79 eV. Our DFT code gives the same barrier within 0.01, and the cause is unchecked. Scandium was left out of these rules after that was seen. The other nine missed by 0.07 on average, where their measured barriers average only 0.11 and none is over 0.25, so they miss the bar too. Of four barriers for electrons, two came out at about half the measured value, and one at over twice it. Larger barriers are unchecked, and the gaps weren't scored.", "properties": {"barrier for electrons": {"bar": "missed, with only four measured junctions against the six needed, which were 0.18 eV off on barriers that average 0.33", "least_change_taken_as_resolved": "0.35 eV"}, "barrier for holes": {"bar": "missed, with an error in a change of 0.25 eV, or 0.09 without one junction with scandium, where predicting no change has 0.17 and the bar is half of that", "least_change_taken_as_resolved": "0.35 eV"}}, "failed": {"barrier for holes, counting one junction with scandium, which was then left out of the family": "an error in a change of 0.25 eV, against a bar of 0.09 and 0.17 for predicting no change"}}, "limits": "The atoms are at rest and the interfaces abrupt. Each layer is taken as coherent and uniform, whether or not it could be grown so. This method's gaps are mostly too small, by up to about 0.3 eV in cubic III–V compounds, 0.5 in cubic II–VI ones and 0.9 in ZnO, so it can close a narrow gap that is really open. On this polar face the layers' polarisation gives them fields. The barriers are the steps at the interfaces, without those. An alloy's small cell can split its top valence bands without any strain, which lifts its valence edge. The small cell also mixes the valleys, so the conduction edge can lie 0.3 eV above the cell's lowest level, and is then uncertain by about 0.1. The line-up is the mean over two cuts of the alloy's cell, of which the first is shown.", "definition": "A barrier is the step in energy that a carrier meets in passing from the first layer into the second, as the mean of the superlattice's two interfaces. For electrons it is the second layer's conduction edge less the first's, and for holes the first layer's valence edge less the second's.", "barriers_eV": {"HSE06": {"electrons": 1.322, "holes": 0.674}, "HSE06 with spin–orbit coupling": {"electrons": 1.322, "holes": 0.677}}, "alignment_as_calculated": "of type I, with both carriers in the first layer", "fields_along_0001_in_the_superlattices_layers_MV_per_cm": [-5.1, 5.8], "first_layer": {"material": "Al0.0625Ga0.9375N", "cell": "one special quasirandom structure of 32 atoms", "unstrained_a_by_Vegards_law_A": 3.177, "mean_strain_in_plane_percent": -1.42, "strain_along_growth_axis_percent": 0.73, "mean_tensile_stress_in_plane_GPa": -6.7, "mean_bond_lengths_A": {"Al–N": 1.882, "Ga–N": 1.933}, "band_gap_eV": {"HSE06": 3.429, "HSE06 with spin–orbit coupling": 3.427}, "HSE06_valleys_above_conduction_edge_eV": {"Γ": [0.0], "U": [1.97, 1.97, 1.97], "K": [2.67], "M": [3.13, 3.13, 3.13]}, "r2SCAN_splitting_of_top_two_valence_bands_by_strain_and_the_cells_low_symmetry_eV": 0.005, "structure_before_relaxing": {"cell_A": [[6.264, 0.0, 0.0], [-3.132, 5.425, 0.0], [0.0, 0.0, 10.425]], "symbols": ["Al", "N", "Ga", "N", "Ga", "N", "Ga", "N", "Ga", "N", "Ga", "N", "Ga", "N", "Ga", "N", "Ga", "N", "Ga", "N", "Ga", "N", "Ga", "N", "Ga", "N", "Ga", "N", "Ga", "N", "Ga", "N"], "positions_A": [[0.0, 1.808, 1.303], [0.0, 1.808, 3.258], [1.566, 0.904, 3.909], [1.566, 0.904, 0.652], [0.0, 1.808, 6.516], [0.0, 1.808, 8.47], [1.566, 0.904, 9.122], [1.566, 0.904, 5.864], [-1.566, 4.521, 1.303], [-1.566, 4.521, 3.258], [0.0, 3.617, 3.909], [0.0, 3.617, 0.652], [-1.566, 4.521, 6.516], [-1.566, 4.521, 8.47], [0.0, 3.617, 9.122], [0.0, 3.617, 5.864], [3.132, 1.808, 1.303], [3.132, 1.808, 3.258], [4.698, 0.904, 3.909], [4.698, 0.904, 0.652], [3.132, 1.808, 6.516], [3.132, 1.808, 8.47], [4.698, 0.904, 9.122], [4.698, 0.904, 5.864], [1.566, 4.521, 1.303], [1.566, 4.521, 3.258], [3.132, 3.617, 3.909], [3.132, 3.617, 0.652], [1.566, 4.521, 6.516], [1.566, 4.521, 8.47], [3.132, 3.617, 9.122], [3.132, 3.617, 5.864]]}, "structure_after_relaxing": {"cell_A": [[6.264, 0.0, 0.0], [-3.132, 5.425, 0.0], [0.0, 0.0, 10.411]], "symbols": ["Al", "N", "Ga", "N", "Ga", "N", "Ga", "N", "Ga", "N", "Ga", "N", "Ga", "N", "Ga", "N", "Ga", "N", "Ga", "N", "Ga", "N", "Ga", "N", "Ga", "N", "Ga", "N", "Ga", "N", "Ga", "N"], "positions_A": [[0.0, 1.808, 1.3], [-0.0, 1.808, 3.191], [1.559, 0.908, 3.899], [1.532, 0.924, 0.666], [0.0, 1.808, 6.514], [-0.0, 1.808, 8.454], [1.564, 0.906, 9.126], [1.564, 0.905, 5.846], [-1.565, 4.521, 1.306], [-1.566, 4.521, 3.249], [-0.0, 3.608, 3.899], [0.0, 3.577, 0.666], [-1.564, 4.522, 6.511], [-1.563, 4.522, 8.46], [-0.0, 3.614, 9.126], [0.0, 3.614, 5.846], [3.132, 1.807, 1.306], [3.132, 1.808, 3.249], [4.705, 0.908, 3.899], [4.732, 0.924, 0.666], [3.132, 1.806, 6.511], [3.132, 1.805, 8.46], [4.7, 0.906, 9.126], [4.7, 0.905, 5.846], [1.565, 4.521, 1.306], [1.566, 4.521, 3.249], [3.132, 3.617, 3.91], [3.132, 3.617, 0.644], [1.564, 4.522, 6.511], [1.563, 4.522, 8.46], [3.132, 3.617, 9.114], [3.132, 3.617, 5.856]]}}, "second_layer": {"material": "AlN", "cell": "four atoms", "unstrained_a_by_Vegards_law_A": 3.102, "mean_strain_in_plane_percent": 0.97, "strain_along_growth_axis_percent": -0.56, "mean_tensile_stress_in_plane_GPa": 4.6, "mean_bond_lengths_A": {"Al–N": 1.897}, "band_gap_eV": {"HSE06": 5.426, "HSE06 with spin–orbit coupling": 5.426}, "HSE06_valleys_above_conduction_edge_eV": {"Γ": [-0.0], "U": [0.81, 0.81, 0.81], "K": [0.91], "M": [1.56, 1.56, 1.56]}, "r2SCAN_splitting_of_top_two_valence_bands_eV": 0.347, "structure_before_relaxing": {"cell_A": [[3.132, 0.0, 0.0], [-1.566, 2.712, 0.0], [0.0, 0.0, 4.941]], "symbols": ["Al", "N", "Al", "N"], "positions_A": [[0.0, 1.808, 1.235], [0.0, 1.808, 3.088], [1.566, 0.904, 3.706], [1.566, 0.904, 0.618]]}, "structure_after_relaxing": {"cell_A": [[3.132, 0.0, 0.0], [-1.566, 2.712, 0.0], [0.0, 0.0, 4.942]], "symbols": ["Al", "N", "Al", "N"], "positions_A": [[0.0, 1.808, 1.212], [-0.0, 1.808, 3.112], [1.566, 0.904, 3.684], [1.566, 0.904, 0.641]]}}, "superlattice_before_relaxing": {"cell_A": [[6.264, 0.0, 0.0], [-3.132, 5.425, 0.0], [0.0, 0.0, 30.444]], "symbols": ["Al", "N", "Ga", "N", "Ga", "N", "Ga", "N", "Ga", "N", "Ga", "N", "Ga", "N", "Ga", "N", "Ga", "N", "Ga", "N", "Ga", "N", "Ga", "N", "Ga", "N", "Ga", "N", "Ga", "N", "Ga", "N", "Al", "N", "Ga", "N", "Ga", "N", "Ga", "N", "Ga", "N", "Ga", "N", "Ga", "N", "Ga", "N", "Al", "N", "Al", "N", "Al", "N", "Al", "N", "Al", "N", "Al", "N", "Al", "N", "Al", "N", "Al", "N", "Al", "N", "Al", "N", "Al", "N", "Al", "N", "Al", "N", "Al", "N", "Al", "N", "Al", "N", "Al", "N", "Al", "N", "Al", "N", "Al", "N", "Al", "N", "Al", "N", "Al", "N"], "positions_A": [[0.0, 1.808, 1.3], [-0.0, 1.808, 3.191], [1.559, 0.908, 3.899], [1.532, 0.924, 0.666], [0.0, 1.808, 6.514], [-0.0, 1.808, 8.454], [1.564, 0.906, 9.126], [1.564, 0.905, 5.846], [-1.565, 4.521, 1.306], [-1.566, 4.521, 3.249], [-0.0, 3.608, 3.899], [0.0, 3.577, 0.666], [-1.564, 4.522, 6.511], [-1.563, 4.522, 8.46], [-0.0, 3.614, 9.126], [0.0, 3.614, 5.846], [3.132, 1.807, 1.306], [3.132, 1.808, 3.249], [4.705, 0.908, 3.899], [4.732, 0.924, 0.666], [3.132, 1.806, 6.511], [3.132, 1.805, 8.46], [4.7, 0.906, 9.126], [4.7, 0.905, 5.846], [1.565, 4.521, 1.306], [1.566, 4.521, 3.249], [3.132, 3.617, 3.91], [3.132, 3.617, 0.644], [1.564, 4.522, 6.511], [1.563, 4.522, 8.46], [3.132, 3.617, 9.114], [3.132, 3.617, 5.856], [0.0, 1.808, 11.711], [-0.0, 1.808, 13.603], [1.559, 0.908, 14.311], [1.532, 0.924, 11.077], [-1.565, 4.521, 11.717], [-1.566, 4.521, 13.661], [-0.0, 3.608, 14.311], [0.0, 3.577, 11.077], [3.132, 1.807, 11.717], [3.132, 1.808, 13.661], [4.705, 0.908, 14.311], [4.732, 0.924, 11.077], [1.565, 4.521, 11.717], [1.566, 4.521, 13.661], [3.132, 3.617, 14.322], [3.132, 3.617, 11.055], [-0.0, 1.808, 16.83], [-0.0, 1.808, 18.729], [1.566, 0.904, 19.301], [1.566, 0.904, 16.258], [-0.0, 1.808, 21.772], [-0.0, 1.808, 23.672], [1.566, 0.904, 24.243], [1.566, 0.904, 21.2], [-0.0, 1.808, 26.714], [-0.0, 1.808, 28.614], [1.566, 0.904, 29.185], [1.566, 0.904, 26.143], [-1.566, 4.521, 16.83], [-1.566, 4.521, 18.729], [0.0, 3.617, 19.301], [0.0, 3.617, 16.258], [-1.566, 4.521, 21.772], [-1.566, 4.521, 23.672], [0.0, 3.617, 24.243], [0.0, 3.617, 21.2], [-1.566, 4.521, 26.714], [-1.566, 4.521, 28.614], [0.0, 3.617, 29.185], [0.0, 3.617, 26.143], [3.132, 1.808, 16.83], [3.132, 1.808, 18.729], [4.698, 0.904, 19.301], [4.698, 0.904, 16.258], [3.132, 1.808, 21.772], [3.132, 1.808, 23.672], [4.698, 0.904, 24.243], [4.698, 0.904, 21.2], [3.132, 1.808, 26.714], [3.132, 1.808, 28.614], [4.698, 0.904, 29.185], [4.698, 0.904, 26.143], [1.566, 4.521, 16.83], [1.566, 4.521, 18.729], [3.132, 3.617, 19.301], [3.132, 3.617, 16.258], [1.566, 4.521, 21.772], [1.566, 4.521, 23.672], [3.132, 3.617, 24.243], [3.132, 3.617, 21.2], [1.566, 4.521, 26.714], [1.566, 4.521, 28.614], [3.132, 3.617, 29.185], [3.132, 3.617, 26.143]]}, "superlattice_after_relaxing": {"cell_A": [[6.264, 0.0, 0.0], [-3.132, 5.425, 0.0], [0.0, 0.0, 30.444]], "symbols": ["Al", "N", "Ga", "N", "Ga", "N", "Ga", "N", "Ga", "N", "Ga", "N", "Ga", "N", "Ga", "N", "Ga", "N", "Ga", "N", "Ga", "N", "Ga", "N", "Ga", "N", "Ga", "N", "Ga", "N", "Ga", "N", "Al", "N", "Ga", "N", "Ga", "N", "Ga", "N", "Ga", "N", "Ga", "N", "Ga", "N", "Ga", "N", "Al", "N", "Al", "N", "Al", "N", "Al", "N", "Al", "N", "Al", "N", "Al", "N", "Al", "N", "Al", "N", "Al", "N", "Al", "N", "Al", "N", "Al", "N", "Al", "N", "Al", "N", "Al", "N", "Al", "N", "Al", "N", "Al", "N", "Al", "N", "Al", "N", "Al", "N", "Al", "N", "Al", "N"], "positions_A": [[0.0, 1.808, 1.291], [-0.0, 1.808, 3.192], [1.558, 0.908, 3.888], [1.531, 0.924, 0.66], [-0.0, 1.808, 6.5], [-0.0, 1.808, 8.45], [1.563, 0.906, 9.109], [1.564, 0.905, 5.844], [-1.565, 4.521, 1.299], [-1.566, 4.52, 3.252], [0.0, 3.608, 3.888], [0.0, 3.577, 0.66], [-1.564, 4.522, 6.497], [-1.563, 4.522, 8.455], [-0.0, 3.614, 9.109], [-0.0, 3.614, 5.844], [3.132, 1.807, 1.299], [3.132, 1.808, 3.252], [4.705, 0.908, 3.888], [4.733, 0.924, 0.66], [3.132, 1.806, 6.497], [3.132, 1.804, 8.455], [4.7, 0.906, 9.109], [4.7, 0.905, 5.844], [1.565, 4.521, 1.299], [1.566, 4.52, 3.252], [3.132, 3.616, 3.9], [3.132, 3.616, 0.639], [1.564, 4.522, 6.497], [1.563, 4.522, 8.455], [3.132, 3.616, 9.096], [3.132, 3.616, 5.855], [-0.0, 1.808, 11.693], [-0.0, 1.808, 13.592], [1.559, 0.908, 14.292], [1.531, 0.924, 11.071], [-1.565, 4.521, 11.697], [-1.566, 4.521, 13.651], [-0.0, 3.608, 14.292], [-0.0, 3.576, 11.071], [3.132, 1.807, 11.697], [3.132, 1.808, 13.651], [4.705, 0.908, 14.292], [4.733, 0.924, 11.071], [1.565, 4.521, 11.697], [1.566, 4.521, 13.651], [3.132, 3.617, 14.303], [3.132, 3.616, 11.048], [-0.0, 1.808, 16.837], [-0.0, 1.808, 18.727], [1.566, 0.904, 19.311], [1.563, 0.906, 16.258], [0.0, 1.808, 21.786], [0.0, 1.808, 23.676], [1.566, 0.904, 24.261], [1.566, 0.904, 21.201], [0.0, 1.808, 26.735], [0.0, 1.808, 28.622], [1.564, 0.906, 29.212], [1.566, 0.904, 26.15], [-1.566, 4.521, 16.833], [-1.565, 4.521, 18.724], [-0.0, 3.617, 19.311], [-0.0, 3.614, 16.258], [-1.566, 4.521, 21.786], [-1.566, 4.52, 23.676], [0.0, 3.617, 24.261], [0.0, 3.617, 21.201], [-1.564, 4.522, 26.738], [-1.564, 4.522, 28.628], [0.0, 3.614, 29.212], [0.0, 3.617, 26.15], [3.132, 1.808, 16.833], [3.132, 1.807, 18.724], [4.698, 0.904, 19.311], [4.7, 0.906, 16.258], [3.132, 1.809, 21.786], [3.132, 1.809, 23.676], [4.698, 0.904, 24.261], [4.698, 0.904, 21.201], [3.132, 1.807, 26.738], [3.132, 1.806, 28.628], [4.701, 0.906, 29.212], [4.698, 0.904, 26.15], [1.565, 4.521, 16.833], [1.565, 4.521, 18.724], [3.132, 3.617, 19.308], [3.132, 3.617, 16.264], [1.566, 4.521, 21.786], [1.567, 4.52, 23.676], [3.132, 3.617, 24.263], [3.132, 3.617, 21.199], [1.565, 4.522, 26.738], [1.564, 4.522, 28.628], [3.132, 3.616, 29.203], [3.132, 3.617, 26.154]]}, "run_times": ["r²SCAN+rVV10 relaxation of a strained layer in VASP, 2 runs (4 to 32 atoms): 105 to 1,746 s each on 16 vCPUs (AMD EPYC, Intel Xeon).", "r²SCAN and HSE06 levels of a strained layer in VASP, 2 runs (4 to 32 atoms): 75 to 3,010 s each on 16 vCPUs (AMD EPYC).", "r²SCAN levels of a strained layer, without and with spin–orbit coupling, in VASP, 2 runs (4 to 32 atoms): 43 to 3,539 s each on 16 vCPUs (AMD EPYC).", "r²SCAN relaxation of the superlattice in VASP, 2 runs (96 atoms): 570 to 984 s each on 60 vCPUs (AMD EPYC, Intel Xeon)."]}